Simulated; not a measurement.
{"formula": "Ca3InP3", "space_group": "Pnma", "property": "electric field gradients and quadrupole couplings", "method": {"name": "r²SCAN", "program": "dft", "known_error": "In our tests on 74 crystals, 83 quadrupole couplings of various elements lay typically 10% from the measured ones, and within 25% four times in five, though small ones can be far off."}, "notes": ["The gradients are for atoms at rest. Vzz is the tensor's principal value of largest size. A coupling is the size of eQVzz/h, for the isotope's tabulated quadrupole moment Q (Stone, IAEA, INDC(NDS)-0833, 2021). A site's number counts its element's sites in the structure's order.", "Spin–orbit coupling is left out, which can move the gradients at and beside In. In our tests it moved some heavy elements' by next to nothing, and Bi's in Bi₂Se₃ by over half.", "The remaining notes are on the crystal's structure and ground state.", "The gap in r²SCAN is typically 20 to 30% too narrow, by our tests."], "values": {"sites": {"Ca1": {"Vzz_1e21_V_per_m2": 2.76, "asymmetry": 0.24, "isotope": "43Ca", "quadrupole_coupling_size_MHz": 2.72, "highest_NQR_line_MHz": 0.58}, "Ca2": {"Vzz_1e21_V_per_m2": 2.09, "asymmetry": 0.07, "isotope": "43Ca", "quadrupole_coupling_size_MHz": 2.06, "highest_NQR_line_MHz": 0.441}, "Ca3": {"Vzz_1e21_V_per_m2": 1.53, "asymmetry": 0.33, "isotope": "43Ca", "quadrupole_coupling_size_MHz": 1.51, "highest_NQR_line_MHz": 0.321}, "In": {"Vzz_1e21_V_per_m2": -2.28, "asymmetry": 0.6, "Vzz_axis": "at 55° to its shortest bond (to P)", "isotope": "115In", "quadrupole_coupling_size_MHz": 42.6, "highest_NQR_line_MHz": 6.89}, "P1": {"Vzz_1e21_V_per_m2": -6.24, "asymmetry": 0.46}, "P2": {"Vzz_1e21_V_per_m2": 8.12, "asymmetry": 0.23}, "P3": {"Vzz_1e21_V_per_m2": 6.34, "asymmetry": 0.09}}}, "structure": {"cell": {"a": 12.064, "b": 4.145, "c": 13.512}, "sites": [["Ca", "4c", 0.0665, 0.25, 0.1016], ["Ca", "4c", 0.2698, 0.25, 0.2896], ["Ca", "4c", 0.3471, 0.25, 0.0053], ["In", "4c", 0.0508, 0.25, 0.7], ["P", "4c", 0.0511, 0.25, 0.367], ["P", "4c", 0.1028, 0.25, 0.8865], ["P", "4c", 0.2526, 0.25, 0.6287]], "relaxed_in": "r²SCAN", "starting_structure": "a calculated one from the Materials Project"}, "ground_state": {"method": "r²SCAN", "program": "dft", "energy_above_hull_meV_per_atom": 0, "magnetic_order": "none"}, "notes_on_the_results": {"notes": ["By Löwdin's projections, In's p orbital along the axis of Vzz holds 0.64 electrons, and the two across it 0.63 each on average. These counts move charge from anions to cations, so they compare only between sites with like neighbours, and to about 0.03 electron. In our tests an imbalance of under 0.2 electron followed the gradient poorly."]}, "run_times": {"this_property": ["r²SCAN single point with electric field gradients (28 atoms, 81 k-points): 11 s on 16 vCPUs (AMD EPYC).", "r²SCAN single point (28 atoms, 81 k-points): 19 s on 16 vCPUs (AMD EPYC).", "Together these used 8.0 vCPU-minutes."]}}